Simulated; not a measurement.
{"formula": "KNa4FeO4", "space_group": "Pbca", "property": "effective masses", "method": {"name": "r²SCAN+U without spin–orbit coupling or phonons, as the bare bands' conductivity masses, averaged over each edge's carriers at 300 K", "program": "The DFT code and BoltzTraP2 26.3.1"}, "notes": ["A carrier's mass is the harmonic mean over directions.", "The distance to the next band is the least at one k-point, among the states within 0.1 eV of the edge.", "The moments are held in their order, which a real crystal may have lost at 300 K. Another order, even of nearly the same energy, can halve or double a heavy mass.", "Values are capped at 50 mₑ. A heavier mass is only rough, and the interpolation's noise can make it far too light.", "These masses can depend strongly on the U, and with the same U two codes differed by a quarter in one of our tests. Real carriers in such a crystal may hop as small polarons, which are left out.", "Coordinates of k are in the reciprocal axes of the conventional cell.", "The remaining notes are on the crystal's structure and ground state.", "In our tests on oxides, the gap in r²SCAN with a U missed measured ones by 0.5 eV on average, and was about as often too wide as too narrow.", "r²SCAN+U can choose the wrong magnetic order, or give one to a crystal that really has none."], "caution": "Some of these results are doubtful; see the notes after them.", "structure": {"cell": {"a": 5.963, "b": 18.743, "c": 10.49}, "sites": [["K", "8c", 0.0934, 0.0032, 0.1558], ["Na", "8c", 0.0672, 0.7478, 0.0746], ["Na", "8c", 0.0776, 0.6772, 0.3253], ["Na", "8c", 0.0943, 0.0671, 0.4434], ["Na", "8c", 0.1058, 0.1452, 0.6955], ["Fe", "8c", 0.1996, 0.1284, 0.9621], ["O", "8c", 0.1171, 0.6262, 0.5378], ["O", "8c", 0.1638, 0.5484, 0.8849], ["O", "8c", 0.2024, 0.6359, 0.1345], ["O", "8c", 0.2089, 0.7106, 0.8693]], "relaxed_in": "r²SCAN+U (U = 2.5 eV on Fe)", "starting_structure": "a calculated one from the Materials Project"}, "values": {"electron_mass_mₑ": 0.53, "electron_masses_by_direction_mₑ": {"along a": 0.52, "along c": 0.53, "along b": 0.54}, "electron_density_of_states_mass_mₑ": 0.52, "effective_density_of_conduction_states_at_300_K_per_cm3": 9.4e+18, "conduction_bottom_at": "Γ", "distance_to_the_next_conduction_band_of_its_spin_eV": 0.21, "hole_mass_mₑ": 23, "hole_masses_by_direction_mₑ": {"along a": 7.9, "along b": "over 50", "along c": "over 50"}, "hole_density_of_states_mass_mₑ": 19, "effective_density_of_valence_states_at_300_K_per_cm3": 2.1e+21, "valence_top_at": "zone-boundary point k = (0, 0, 0.5)", "distance_to_the_next_valence_band_of_its_spin_eV": 0.0}, "ground_state": {"method": "r²SCAN+U", "program": "dft", "energy_above_hull_meV_per_atom": 0, "magnetic_order": "antiferromagnetic"}, "notes_on_the_results": {"notes": ["The valence band comes within 0.02 eV of its top at Γ too.", "Holes, whose edge lies at the zone-boundary point k = (0, 0, 0.5): 7.94 mₑ along a, 320 along b and 510 along c, with a harmonic mean of 22.9. Their band comes within 0.02 eV of that edge at Γ, where the gap counts as direct. Their density-of-states mass, with all bands and valleys, is 18.9 mₑ. Two bands of one spin meet at the edge, to within 5 meV."], "on_the_method": {"known_error": "We have no test on magnets or on bands as narrow as its holes', whose masses depend strongly on the functional and the U, and whose real carriers often hop as small polarons."}}, "run_times": {"this_property": ["r²SCAN+U single point with band energies, 9 runs (80 atoms, 36 k-points, spin-polarised): from 1.9 min (bands at 1 k-point) to 24 min (bands at 111 k-points) on 16 vCPUs, summing to 93 min.", "BoltzTraP2, band interpolation and Boltzmann transport (80 atoms, 28 bands, 263 irreducible k-points): 8 s on 4 vCPUs (Intel Xeon).", "Together these used 25 vCPU-hours."]}}